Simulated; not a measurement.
{"formula": "Zr4O", "space_group": "Pm-3m", "property": "optical response and colour of a metal", "method": {"name": "r²SCAN", "program": "dft", "known_error": "In our tests on 21 metals, its reflectance near 633 nm missed the measured one by 4 percentage points in the median, but by 19 to 28 in copper, TiN and AuAl₂, and in an earlier test by 38 in VN."}, "notes": ["The spectrum is that of independent particles, without local fields or spin–orbit coupling. The free electrons' damping isn't calculated, but taken as 0.1 eV. The transitions between bands are smeared by 0.1 eV, and their lifetimes, which would smooth peaks and dips, are left out.", "A reflectance is a flat surface's at normal incidence, and the colour is that of its mirror reflection in daylight. They and ε are means over polarisations. The film is free-standing and has that mean ε, and the sunlight is AM1.5G. The sphere is far smaller than the wavelength, and a value for a range is a mean over photon energy.", "The lowest plasmon is taken as the first energy at which ε₁ rises through zero with an ε₂ under 2, or under 5 if that zero is sharp. The strongest peak of energy loss can lie far higher. Over 8 eV ε₁ often grazes zero, so the plasmon can be many eV wide, and another zero could have counted. Its energy hasn't been tested against measurement."], "structure": {"cell": {"a": 4.548}, "sites": [["Zr", "1a", 0, 0, 0], ["Zr", "3c", 0, 0.5, 0.5], ["O", "1b", 0.5, 0.5, 0.5]], "relaxed_in": "r²SCAN", "starting_structure": "a calculated one from the Alexandria database"}, "values": {"unscreened_plasma_energy_of_free_electrons_eV": 4.75, "lowest_plasmon_eV": 8.89, "interband_onset_eV": null, "reflectance_percent": {"450 nm": 63, "550 nm": 63, "633 nm": 62, "650 nm": 62}, "permittivity_at_633_nm": {"ε1": -3.8, "ε2": 30}, "interband_ε2": {"0.5 eV": 38, "0.75 eV": 48, "1 eV": 35, "1.25 eV": 31, "1.5 eV": 30, "2 eV": 29, "3 eV": 11, "5 eV": 6.7}, "plasmonic_quality_−ε1/ε2_at_633_nm": 0.13, "colour_CIELAB": {"L*": 83, "a*": 0, "b*": 1, "C*": 1}, "sunlight_absorbed_by_an_opaque_piece_percent": 38, "daylight_through_a_10_nm_film_percent": 17, "absorption_of_a_small_sphere_in_water_um2_per_um3": {"400 to 700 nm": 14, "700 to 1350 nm": 4.4}, "mean_interband_ε2_from_800_to_2500_nm": 37}, "ground_state": {"method": "r²SCAN", "program": "dft", "energy_above_hull_meV_per_atom": 35, "magnetic_order": "none"}, "notes_on_the_results": {"notes": ["The mean ε₁ first rises through zero at 1.21 eV, but with an ε₂ of 32 that is too damped to count as a plasmon. The lowest zero that is sharp, or has little loss, is the plasmon at 8.89 eV.", "Up to 8 eV, the mean ε₂ of the transitions between bands has a local peak of 49 at 0.8 eV. It is already over 1 at 0.3 eV, the lowest energy that is looked at, so no onset is given. A clear window, in which it stays under 1 just above the plasmon, is looked for only where the plasmon lies under 5 eV.", "The absorption of a small sphere of it in water has no strong, clear peak between 0.5 and 5 eV, but rises to 80 μm² per μm³ by 5 eV. The sphere's plasmon needs ε₁ near −3.5 and a small ε₂.", "The remaining notes are on the crystal's structure and ground state.", "Another structure of this formula, one from the Materials Project in space group R-3, lies 34 meV per atom below the crystal."]}, "run_times": {"this_property": ["r²SCAN single point with independent-particle optics (5 atoms, 686 k-points, 48 empty bands): 2.9 min on 4 vCPUs (AMD EPYC)."]}}